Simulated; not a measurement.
{"subject": "Diffusion of one Cr adatom at an A step (with a square microfacet) of Au(111)", "series": ["Adatoms at an A step (with a square microfacet) of Au(111), in which the adatom changes", "Cr adatoms at an A step (with a square microfacet) of metals' close-packed faces, in which the substrate's metal changes"], "substrate": "The cell has Au₈₀ and one adatom, in 11.60 × 11.96 Å at 90°, and is 24.9 Å high. It was cut from the fcc crystal (a = 4.101 Å in r²SCAN+rVV10), with close-packed rows along x, and its lowest 40 atoms are held. The slab is the vicinal (3 2 2) face, whose straight steps have no kinks and lie only four or five rows apart. The clean slab was relaxed in each semilocal method, also from one random shake, which found nothing lower by over 0.02 eV. No other reconstruction was tried, whatever the real face does.", "method": {"r²SCAN+rVV10": "Plane-wave PAW in the DFT code, with a cutoff of 510 eV (the middle of a smooth one), 3 × 3 k-points centred on Γ, Gaussian smearing of 0.15 eV extrapolated to zero, and a dipole correction. Spin is collinear, with a free moment. Each site and saddle is converged to 0.03 eV/Å on DFT's own forces, and each saddle's DFT curvature along its path is negative or nearly zero, unless a doubt says otherwise. Forces had an SCF tolerance of 1e-6 eV an atom, which is looser than the default. Each energy had the default, and the program's search for lower electronic states.", "PBEsol": "Converged in the same way at its own lattice constant (-0.4%), with a cutoff of 420 eV. Its points began at r²SCAN+rVV10's, and it had no search of its own for other sites or paths.", "RPBE": "Converged in the same way at its own lattice constant (+2.4%), with a cutoff of 420 eV. Its points began at r²SCAN+rVV10's, and it had no search of its own for other sites or paths.", "search": "The learned potential PET-OMat-S v1.0.0, corrected to this case's 41 r²SCAN+rVV10 points, proposed the structures. From 18 unlike places it found 6 sites and traced 6 paths between sites, and 3 exchanges with one surface atom, of which DFT followed the lowest if it came within about 0.6 eV of the hops. Every energy here is DFT's, but which sites a saddle joins, and the stability of each point in other directions, rest on that corrected potential.", "left_out": "The energies have no zero-point or thermal part, and no spin–orbit coupling. The cell is neutral, and the surface has no defects but those named."}, "known_errors": ["Against 5 measured barriers along steps, r²SCAN+rVV10's median error is 35% (0.27 eV), and against 10 measured Ehrlich–Schwoebel barriers it is 0.15 eV (120% of their mean size), with 0.68 eV the worst. PBEsol's are 39% and 136%, and RPBE's 30% and 98%. Always guessing the median measured value would err by 18% and 0.05 eV (44%), so both miss our marks. It was noticed afterwards that one measured descent probably counts from a trap at the step's brink. Counted so, r²SCAN+rVV10's median error falls to 0.10 eV (85%), which still misses. Real steps have kinks, at which descent can be easier. On flat faces, mostly of metals, r²SCAN+rVV10's barriers have a median error of 26% against 87 measurements, which misses our mark of 20%.", "Against 26 measured adsorption energies of metal atoms, nearly all on metals, r²SCAN+rVV10's median error is 26% (0.53 eV; always guessing the measured median gives 15%), and it binds too strongly in 21. That misses our mark of 10%.", "A harder search from other starts, begun on another potential, was made for 7 random cases of this sort (1 slower one had not ended, and may do worse). It changed none of 27 barriers by over 0.03 eV, and 1 more had a value in only one of the searches. Rearranged structures are only met by chance, and it met one over 0.1 eV below the usual search's lowest in none of those cases.", "In 4 random cases at steps, one more layer with a finer k-mesh and more vacuum changed barriers by a mean of 0.02 eV (4% of their mean size) and at most 0.05 eV, and adsorption energies by a mean of 0.01 eV (1% or less of their mean size) and at most 0.01 eV. It changed one case's Ehrlich–Schwoebel barriers by more, from +0.09 to -0.06 eV by a hop, and from -0.07 to -0.16 by exchange. Wider terraces weren't tried. "], "meanings": "An adsorption energy is from the clean slab and the free atom, and is negative where the atom binds. The terrace's hop runs along the step, between the first and second rows behind the edge's own, though here its highest saddle lies between the second and the third in r²SCAN+rVV10, PBEsol and RPBE. A barrier for descending counts from the lowest site at the brink, or from the terrace's if the brink has none. An Ehrlich–Schwoebel barrier is the descent's saddle less that of the terrace's hop. In an exchange the adatom takes the place of an atom of the edge, and pushes it out to the step's foot. Exchange on the terrace and along the foot isn't covered, though on some (100) faces it is the terrace's easier move.", "energies_eV": {"barrier for hopping on the terrace": {"r²SCAN+rVV10": 0.072, "PBEsol": 0.084, "RPBE": 0.096}, "barrier for hopping along the step's foot": {"r²SCAN+rVV10": 0.436, "PBEsol": 0.519, "RPBE": 0.44}, "barrier for descending by a hop": {"r²SCAN+rVV10": 0.382, "PBEsol": 0.447, "RPBE": 0.341}, "Ehrlich–Schwoebel barrier, by a hop": {"r²SCAN+rVV10": 0.33, "PBEsol": 0.35, "RPBE": 0.267}, "barrier for descending by exchange": {"r²SCAN+rVV10": 0.137, "PBEsol": 0.158, "RPBE": 0.037}, "Ehrlich–Schwoebel barrier, by exchange": {"r²SCAN+rVV10": 0.085, "PBEsol": 0.06, "RPBE": -0.038}, "energy at the step's foot, from the terrace": {"r²SCAN+rVV10": -0.797, "PBEsol": -0.861, "RPBE": -0.668}, "adsorption energy at the step's foot": {"r²SCAN+rVV10": -3.293, "PBEsol": -3.517, "RPBE": -2.686}}, "agreement_between_methods": ["The barrier for hopping along the step's foot spans 0.083 eV among these 3 methods, or 18% of their mean size.", "They disagree on the sign of the Ehrlich–Schwoebel barrier, by exchange.", "The adsorption energy at the step's foot spans 0.831 eV among these 3 methods, or 26% of their mean size.", "Of descent by a hop and descent by exchange, descent by exchange is lower in r²SCAN+rVV10, PBEsol and RPBE."], "rates_per_second": {"about": "At 25, 100, 250 and 400 °C, for crossing one copy of that saddle from the site that its barrier counts from, by transition-state theory with no tunnelling or recrossing. Every method takes r²SCAN+rVV10's prefactors, which treat the adatom alone, on a held slab, as a quantum harmonic oscillator. The prefactors haven't been checked against measurements, and an error of 0.1 eV in a barrier changes a rate 49-fold at 25 °C and 5.6-fold at 400 °C.", "hopping on the terrace": {"prefactor": "1.2e12, 1.2e12, 1.2e12, 1.2e12 (from vibrations of 1.2, 3.8 and 5.5 THz at the site, and 3.7 and 5.5 THz across the saddle)", "note": "The barrier is under 3 kT from 25 °C in r²SCAN+rVV10, and from 100 °C in PBEsol and RPBE. The motion is then no longer by separate hops, and the rate is only a scale.", "r²SCAN+rVV10": "7.3e10, 1.3e11, 2.4e11, 3.5e11", "PBEsol": "4.6e10, 8.9e10, 1.9e11, 2.8e11", "RPBE": "2.9e10, 6.1e10, 1.4e11, 2.3e11", "fastest_over_slowest": "2.5, 2.1, 1.7, 1.5"}, "hopping along the step's foot": {"prefactor": "4.5e12, 4.5e12, 4.4e12, 4.4e12 (from vibrations of 4.0, 4.2 and 5.0 THz at the site, and 3.4 and 5.6 THz across the saddle)", "r²SCAN+rVV10": "1.9e5, 5.8e6, 2.8e8, 2.4e9", "PBEsol": "7.6e3, 4.4e5, 4.4e7, 5.8e8", "RPBE": "1.6e5, 5.1e6, 2.6e8, 2.3e9", "fastest_over_slowest": "25, 13, 6.3, 4.2"}, "descending by a hop": {"prefactor": "2.3e12, 2.3e12, 2.3e12, 2.3e12 (from vibrations of 2.9, 3.0 and 5.5 THz at the site, and 3.8 and 5.2 THz across the saddle)", "r²SCAN+rVV10": "8.2e5, 1.6e7, 4.9e8, 3.2e9", "PBEsol": "6.5e4, 2.1e6, 1.2e8, 1.0e9", "RPBE": "4.0e6, 5.8e7, 1.2e9, 6.5e9", "fastest_over_slowest": "62, 27, 10, 6.2"}, "descending by exchange": {"prefactor": "1.2e12, 1.2e12, 1.2e12, 1.2e12 (assumed to be that for hopping on the terrace, so these rates may be tenfold off or more)", "note": "The barrier is under 3 kT from 25 °C in RPBE, and from 400 °C in r²SCAN+rVV10 and PBEsol. The motion is then no longer by separate hops, and the rate is only a scale.", "r²SCAN+rVV10": "5.8e9, 1.7e10, 5.8e10, 1.1e11", "PBEsol": "2.6e9, 8.9e9, 3.6e10, 7.9e10", "RPBE": "2.9e11, 3.8e11, 5.3e11, 6.4e11", "fastest_over_slowest": "1.1e2, 43, 15, 8.1"}}, "sites_and_saddles_in_r²SCAN+rVV10": {"terrace site": {"nearest_neighbours_A": "2 Au at 2.61, 2 Au at 2.95", "distance_beyond_the_edge's_row_A": -4.84, "height_over_the_edge's_row_A": 2.14, "most_displaced_atom_of_the_slab": "Au, by 0.19 Å", "adatom's_Bader_charge_e": 0.78, "adatom's_Hirshfeld_moment_muB": 4.52, "cell's_moment_muB": 4.76, "change_in_the_work_function_eV": -0.62, "atoms_around_the_adatom_A": "Cr 0.00 0.00 0.00; Au 1.58 -0.44 -2.03; Au -1.57 -0.44 -2.03; Au 0.00 1.92 -2.23; Au 0.00 -2.66 -1.29; Au -2.92 1.98 -2.37; Au 2.92 1.98 -2.37; Au -2.93 -2.78 -1.42; Au 2.94 -2.78 -1.42"}, "saddle on the terrace": {"energy_over_the_terrace_site_eV": 0.072, "nearest_neighbours_A": "1 Au at 2.59, 1 Au at 2.61, 1 Au at 2.98", "distance_beyond_the_edge's_row_A": 5.8, "height_over_the_edge's_row_A": -0.21, "most_displaced_atom_of_the_slab": "Au, by 0.18 Å", "adatom's_Bader_charge_e": 0.77, "adatom's_Hirshfeld_moment_muB": 4.55, "cell's_moment_muB": 4.78, "change_in_the_work_function_eV": -0.59, "adatom's_rough_share_of_the_motion_along_the_path": 0.94, "atoms_around_the_adatom_A": "Cr 0.00 0.00 0.00; Au -0.70 0.94 -2.31; Au 0.89 -1.64 -1.82; Au -2.03 -1.46 -1.62; Au 2.21 0.84 -2.04; Au -0.63 -3.88 -1.21"}, "site at the brink": {"energy_over_the_terrace_site_eV": 0.02, "nearest_neighbours_A": "1 Au at 2.64, 2 Au at 2.65", "distance_beyond_the_edge's_row_A": -1.38, "height_over_the_edge's_row_A": 2.13, "most_displaced_atom_of_the_slab": "Au, by 0.16 Å", "adatom's_Bader_charge_e": 0.75, "adatom's_Hirshfeld_moment_muB": 4.54, "cell's_moment_muB": 4.8, "change_in_the_work_function_eV": -0.74, "atoms_around_the_adatom_A": "Cr 0.00 0.00 0.00; Au 0.00 -1.93 -1.80; Au 1.49 0.62 -2.11; Au -1.50 0.61 -2.10; Au 2.89 -1.80 -1.78; Au -2.90 -1.80 -1.78; Au 0.00 2.95 -2.60"}, "saddle of the descent by a hop": {"energy_over_the_terrace_site_eV": 0.403, "nearest_neighbours_A": "2 Au at 2.59", "distance_beyond_the_edge's_row_A": 1.07, "height_over_the_edge's_row_A": 1.81, "most_displaced_atom_of_the_slab": "Au, by 0.13 Å", "adatom's_Bader_charge_e": 0.68, "adatom's_Hirshfeld_moment_muB": 4.74, "cell's_moment_muB": 4.98, "change_in_the_work_function_eV": -0.75, "adatom's_rough_share_of_the_motion_along_the_path": 0.99, "atoms_around_the_adatom_A": "Cr 0.00 0.00 0.00; Au -1.56 0.63 -1.96; Au 1.56 0.63 -1.96; Au 0.00 3.00 -2.27; Au 1.45 -1.77 -3.61; Au -1.45 -1.77 -3.61"}, "saddle of the descent by exchange": {"energy_over_the_terrace_site_eV": 0.157, "nearest_neighbours_A": "1 Au at 2.55, 1 Au at 2.59, 1 Au at 2.81, 1 Au at 2.85", "distance_beyond_the_edge's_row_A": -0.64, "height_over_the_edge's_row_A": 1.58, "most_displaced_atom_of_the_slab": "Au, by 1.11 Å, with its neighbours 1 Cr at 2.55, 1 Au at 2.67, 1 Au at 2.68, 1 Au at 2.77 Å", "adatom's_Bader_charge_e": 0.82, "adatom's_Hirshfeld_moment_muB": 4.33, "cell's_moment_muB": 4.64, "change_in_the_work_function_eV": -0.46, "adatom's_rough_share_of_the_motion_along_the_path": 0.29, "atoms_around_the_adatom_A": "Cr 0.00 0.00 0.00; Au 1.15 -1.85 -1.31; Au -0.98 1.56 -1.81; Au -2.30 -0.88 -1.35; Au 1.91 1.32 -1.66; Au -0.81 -1.01 -3.68; Au 3.65 -0.90 -1.31"}, "site at the step's foot": {"energy_over_the_terrace_site_eV": -0.797, "nearest_neighbours_A": "2 Au at 2.67, 2 Au at 2.76, 1 Au at 2.85", "distance_beyond_the_edge's_row_A": 2.41, "height_over_the_edge's_row_A": -0.07, "most_displaced_atom_of_the_slab": "Au, by 0.18 Å", "adatom's_Bader_charge_e": 0.88, "adatom's_Hirshfeld_moment_muB": 4.27, "cell's_moment_muB": 4.52, "change_in_the_work_function_eV": -0.29, "atoms_around_the_adatom_A": "Cr 0.00 0.00 0.00; Au -1.55 -0.10 -2.17; Au 1.55 -0.10 -2.17; Au -1.45 2.32 -0.34; Au 1.45 2.32 -0.34; Au 0.00 -2.41 -1.51; Au 0.00 2.32 -2.77; Au -2.91 -2.50 -1.63; Au 2.91 -2.50 -1.63"}, "saddle along the step's foot": {"energy_over_the_terrace_site_eV": -0.361, "nearest_neighbours_A": "1 Au at 2.56, 1 Au at 2.81, 1 Au at 2.85, 1 Au at 2.86", "distance_beyond_the_edge's_row_A": 3.05, "height_over_the_edge's_row_A": -0.06, "most_displaced_atom_of_the_slab": "Au, by 0.35 Å", "adatom's_Bader_charge_e": 0.83, "adatom's_Hirshfeld_moment_muB": 4.44, "cell's_moment_muB": 4.69, "change_in_the_work_function_eV": -0.37, "adatom's_rough_share_of_the_motion_along_the_path": 0.88, "atoms_around_the_adatom_A": "Cr 0.00 0.00 0.00; Au -0.01 0.55 -2.50; Au -0.01 2.77 -0.47; Au 1.42 -1.86 -1.63; Au -1.44 -1.86 -1.63; Au 2.90 0.50 -2.11; Au -2.91 0.50 -2.11; Au 2.87 2.89 -0.51; Au -2.88 2.89 -0.51"}}, "clean_surface": {"work_function_eV": {"r²SCAN+rVV10": 5.18, "PBEsol": 5.22, "RPBE": 4.96}}, "free_atom": {"moment_muB": {"r²SCAN+rVV10": 6.0, "PBEsol": 6.0, "RPBE": 6.0}}, "run_times": ["r²SCAN+rVV10 relaxation of a bulk metal in the DFT code (1 atoms): 8 s on 8 vCPUs (AMD EPYC).", "r²SCAN+rVV10 relaxation of a clean slab (80 atoms): 955 s on 16 vCPUs (Intel Xeon).", "search for sites and paths on the learned potential PET-OMat-S v1.0.0 (81 atoms): 266 s on 8 vCPUs (AMD EPYC).", "r²SCAN+rVV10 single points that steer the search in the DFT code, 12 runs (81 atoms): 15 to 27 s each on one H100.", "search for sites and paths on the learned potential PET-OMat-S v1.0.0, corrected to the DFT points so far, 4 runs (81 atoms): 196 to 254 s each on 8 vCPUs (AMD EPYC, Intel Xeon).", "r²SCAN+rVV10 points that settle a minimum, and its search for lower states, in the DFT code, 4 runs (81 atoms): 40 to 44 s each on one H100.", "r²SCAN+rVV10 points that settle a saddle, and its search for lower states, in the DFT code, 4 runs (81 atoms): 52 to 100 s each on one H100.", "r²SCAN+rVV10 single point of a clean slab, with the search for lower states, in the DFT code (80 atoms): 823 s on 16 vCPUs (AMD EPYC).", "r²SCAN+rVV10 states of a free atom in the DFT code (1 atoms): 31 s on 8 vCPUs (AMD EPYC).", "r²SCAN+rVV10 single points for the adatom's vibrations in the DFT code, 6 runs (81 atoms): 46 to 72 s each on one H100.", "PBEsol relaxation of a bulk metal in the DFT code (1 atoms): 7 s on 8 vCPUs (AMD EPYC).", "PBEsol relaxation of a clean slab, 2 runs (80 atoms): 139 to 552 s each on 16 vCPUs (Intel Xeon).", "PBEsol single point of a clean slab, with the search for lower states, in the DFT code (80 atoms): 407 s on 16 vCPUs (AMD EPYC).", "PBEsol states of a free atom in the DFT code (1 atoms): 10 s on 8 vCPUs (AMD EPYC).", "PBEsol points that settle a minimum, and its search for lower states, in the DFT code, 3 runs (81 atoms): 35 to 47 s each on one H100.", "PBEsol points that settle a saddle, and its search for lower states, in the DFT code, 4 runs (81 atoms): 38 to 117 s each on one H100.", "RPBE relaxation of a bulk metal in the DFT code (1 atoms): 7 s on 8 vCPUs (AMD EPYC).", "RPBE relaxation of a clean slab, 2 runs (80 atoms): 68 to 495 s each on 16 vCPUs (AMD EPYC, Intel Xeon).", "RPBE single point of a clean slab, with the search for lower states, in the DFT code (80 atoms): 672 s on 16 vCPUs (Intel Xeon).", "RPBE states of a free atom in the DFT code (1 atoms): 10 s on 8 vCPUs (AMD EPYC).", "RPBE points that settle a minimum, and its search for lower states, in the DFT code, 3 runs (81 atoms): 35 to 38 s each on one H100.", "RPBE points that settle a saddle, and its search for lower states, in the DFT code, 4 runs (81 atoms): 35 to 41 s each on one H100."]}